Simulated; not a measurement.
{"formula": "CuC6H8O4·2H2O", "space_group": "P-1", "property": "orbital make-up of the electronic states", "method": {"name": "r²SCAN+rVV10, with Löwdin's projections of the states", "program": "our DFT code", "known_error": "In our tests on 61 crystals, our DFT code and VASP agreed within 0.05 eV on a centre and 1 point on a share nine times in ten, but another choice of orbitals often changes a share by 10 to 60% of itself, and typically moves a centre by 0.1 eV, or by 0.3 for an early metal's d and 0.7 for a metal's p."}, "notes": ["Our DFT code projects the states on free atoms' orbitals, made orthogonal by Löwdin's method, and our own script averages over energy, so counts and shares are approximate.", "A shell's centre is the mean energy of the middle 80% of its filled states, over all its element's atoms, and its marks are the means around their 10% and 90% points. Its count includes its share of the bonds, so a formally empty shell has one too.", "What a shell has below the lowest energy that is counted, as in the 2s bands of N, O and F, is left out, so its count can be short.", "Energies are from the valence-band top, and states are counted down to −12 eV. A shell may have gaps between its marks, so its centre is a mean and needn't be a level. Weight in a distant band can pull a mark far out, and the centre too.", "The shares of the highest filled and the lowest empty state are means over any states that are degenerate with them. Those within 0.3 eV can differ, since a flatter band nearby can outweigh that state.", "The rest of the states lies in shells that aren't named, such as most elements' outer s, or in no orbital, as between the atoms. Most metals' empty p shells aren't projected on, so their neighbours' counts and shares take in part of that weight.", "The remaining notes are on the crystal's structure and ground state.", "r²SCAN binds monovalent Cu in oxides too weakly against divalent Cu and the metal, by about 0.1 eV for each Cu atom in our test against measurement. So it makes Cu₂O unstable against CuO and Cu, though the real one is stable.", "Without a U, the gap in r²SCAN+rVV10 of a compound with moments on an open d shell can be several times too narrow.", "r²SCAN+rVV10 can choose the wrong magnetic order, or give one to a crystal that really has none."], "caution": "The crystal's structure or ground state is in some doubt; see the notes after the results.", "values": {"filled_shells": {"Cu 3d": {"electrons_per_atom": 9.2, "centre_eV": -1.97, "lower_mark_eV": -4.5, "upper_mark_eV": -0.7}, "H 1s": {"electrons_per_atom": 0.6, "centre_eV": -5.45, "lower_mark_eV": -9.6, "upper_mark_eV": -2.2}, "C 2p": {"electrons_per_atom": 2.7, "centre_eV": -4.8, "lower_mark_eV": -8.6, "upper_mark_eV": -2.1}, "O 2p": {"electrons_per_atom": 4.8, "centre_eV": -4.11, "lower_mark_eV": -8.2, "upper_mark_eV": -1.1}}, "shares_within_0.3_eV_of_the_valence_band_top_percent": {"O 2p": 56, "Cu 3d": 32, "C 2p": 8, "H 1s": 1, "the rest": 4}, "shares_within_0.3_eV_of_the_conduction_band_bottom_percent": {"Cu 3d": 64, "O 2p": 28, "C 2p": 2, "the rest": 5}, "shares_of_the_highest_filled_state_percent": {"O 2p": 56, "Cu 3d": 29, "C 2p": 11, "the rest": 3}, "shares_of_the_lowest_empty_state_percent": {"Cu 3d": 67, "O 2p": 25, "C 2p": 1, "H 1s": 1, "the rest": 6}, "other_spins_edge_below_the_valence_band_top_eV": 0.37, "other_spins_edge_above_the_conduction_band_bottom_eV": 3.08, "top_and_bottom_have_opposite_spins": true}, "structure": {"cell": {"a": 3.719, "b": 4.735, "c": 11.396, "alpha": 82.76, "beta": 83.28, "gamma": 85.82}, "sites": [["Cu", "1a", 0, 0, 0], ["H", "2i", 0.1258, 0.7912, 0.4415], ["H", "2i", 0.2328, 0.6719, 0.6606], ["H", "2i", 0.2209, 0.4032, 0.3063], ["H", "2i", 0.2307, 0.3931, 0.0963], ["H", "2i", 0.3274, 0.2925, 0.5225], ["H", "2i", 0.4283, 0.0955, 0.1485], ["C", "2i", -0.0468, 0.5004, 0.3326], ["C", "2i", 0.0557, 0.3843, 0.5482], ["C", "2i", 0.1505, 0.2765, 0.7662], ["O", "2i", 0.0061, 0.6923, 0.1285], ["O", "2i", 0.376, 0.0777, 0.7448], ["O", "2i", 0.3348, 0.2041, 0.0755]], "relaxed_in": "r²SCAN+rVV10", "starting_structure": "a measured one from the Crystallography Open Database"}, "ground_state": {"method": "r²SCAN+rVV10", "program": "our DFT code", "energy_above_hull_meV_per_atom": 115, "magnetic_order": "ferromagnetic", "kind_of_order_is_decided_in_this_method": false}, "notes_on_the_results": {"notes": ["The remaining notes are on the crystal's structure and ground state.", "Its volume ends 7% smaller than in the measured structure from which it began. The calculation leaves out thermal and zero-point expansion.", "The magnetic order is undecided, since the lowest states are too close to rank with confidence.", "The gap depends on the order: in r²SCAN+rVV10 and on the same k-points, another state, with opposed spins and no net moment, has a gap that is 0.20 eV wider."]}, "run_times": {"this_property": ["Our DFT code, r²SCAN+rVV10 single point with density of states (25 atoms, 126 k-points, 900-point k-mesh for the density of states, spin-polarised): 83 s on 16 vCPUs (AMD EPYC)."]}}